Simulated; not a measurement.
{"formula": "YSnGe", "space_group": "Cmcm", "property": "Bader charges", "method": {"name": "r²SCAN, with Bader's analysis of the density", "program": "our DFT code", "known_error": "In our tests on over 100 crystals, our DFT code's and VASP's mean charges of an element differed by 0.01 e in the median, and by about 0.3 e at most, in perchlorates, where our DFT code's match a calculation with all the electrons."}, "notes": ["A Bader charge is not an oxidation state: in a salt it's usually smaller, and in an alloy it also counts how the atoms share the space.", "Our own script averages the atoms' charges, and gives any maximum of the density on a bond between two like atoms of a non-metal or metalloid to those atoms.", "Electrons between the atoms, as in an electride, count as an atom's unless the density has a maximum there.", "The values leave out spin–orbit coupling."], "values": {"mean_charges_e": {"Y": 1.61, "Sn": -0.54, "Ge": -1.07}, "mean_basin_volumes_Å3": {"Y": 16.6, "Sn": 28.6, "Ge": 26.5}}, "structure": {"cell": {"a": 4.244, "b": 16.739, "c": 4.034}, "sites": [["Y", "4c", 0, 0.096, 0.25], ["Sn", "4c", 0, 0.7439, 0.25], ["Ge", "4c", 0, 0.4504, 0.25]], "relaxed_in": "r²SCAN", "starting_structure": "a calculated one from the Materials Project"}, "ground_state": {"method": "r²SCAN", "program": "our DFT code", "energy_above_hull_meV_per_atom": 0, "magnetic_order": "none"}, "run_times": {"this_property": ["Our DFT code, r²SCAN single point with Bader charges (6 atoms, 576 k-points): 28 s on 4 vCPUs (AMD EPYC)."]}}